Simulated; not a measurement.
{"formula": "Ba2Ti6O13", "space_group": "C2/m", "property": "refractive index and optical absorption", "method": {"name": "r²SCAN+U by independent particles, moved to HSE06's gap, without excitons, local fields, phonons or spin–orbit coupling", "program": "dft", "known_error": "We have no test on magnets, and in our tests on 54 other crystals with direct gaps over 1.2 eV, it missed the refractive index measured below the gap by 3% on average."}, "notes": ["In a magnet one shift for all transitions is crude, and those within an ion's own shell, which colour many such crystals, are missing.", "HSE06 can hold up moments and open a false gap in a compound that is really a metal, as many with one d electron or a mixed valence are.", "The onsets share the error of HSE06's gap. In our tests on seven magnetic oxides of Ti or V, HSE06's gap was 0.9 to 2.2 eV wider than the measured one.", "The remaining notes are on the crystal's structure and ground state.", "A non-collinear magnetic order, of which none was calculated, may be lower.", "r²SCAN+U can choose the wrong magnetic order, or give one to a crystal that really has none.", "A U can give moments to a compound with one d electron that really has none, as it does the metal SrVO₃, and VO₂, whose ions really pair."], "caution": "Some of these results are doubtful; see the notes after them.", "structure": {"cell": {"a": 15.177, "b": 3.954, "c": 9.086, "beta": 98.39}, "sites": [["Ba", "4i", 0.4491, 0, 0.2246], ["Ti", "4i", 0.1206, 0, 0.0991], ["Ti", "4i", 0.1688, 0, 0.4435], ["Ti", "4i", 0.2472, 0, 0.7787], ["O", "2a", 0, 0, 0], ["O", "4i", 0.0709, 0, 0.3011], ["O", "4i", 0.13, 0, 0.6202], ["O", "4i", 0.1697, 0, 0.9201], ["O", "4i", 0.2357, 0, 0.2461], ["O", "4i", 0.2996, 0, 0.57], ["O", "4i", 0.3754, 0, 0.8896]], "relaxed_in": "r²SCAN+U (U = 1.4 eV on Ti)", "starting_structure": "a calculated one from the Materials Project"}, "values": {"refractive_index_at_long_wavelengths": 2.47, "electronic_permittivity": 6.14, "refractive_index_at_589_nm": 2.03, "refractive_index_at_589_nm_by_polarisation": {"at 31° from a": 1.32, "at 23° from c": 2.26, "at 3° from b": 2.5}, "birefringence_at_long_wavelengths": 0.405, "birefringence_at_589_nm": 1.179, "abbe_number": null, "onset_of_direct_absorption_at_1_per_μm_eV": 1.47, "onset_above_band_gap_eV": 0.08, "onset_of_direct_absorption_at_10_per_μm_eV": 1.52, "direct_absorption_at_589_nm_per_μm": 9.8, "efficiency_of_an_ideal_solar_cell_0.5_μm_thick_by_direct_absorption_percent": 29.5}, "ground_state": {"method": "r²SCAN+U", "program": "dft", "energy_above_hull_meV_per_atom": 0, "magnetic_order": "antiferromagnetic"}, "notes_on_the_results": {"notes": ["Every transition is moved up by 0.61 eV, which makes the least direct gap 1.47 eV, as in HSE06. The band gap in HSE06 is 1.38 eV, and without phonons nothing is absorbed between the two.", "The transition across r²SCAN+U's least direct gap is weak: its Kane energy 2|p|²/m is 0.03 eV, as a mean over polarisations. No transition at that point up to 3.0 eV higher has a mean Kane energy of 1 eV. But absorption is strong just above that gap, so the transition across the least direct gap doesn't describe the edge.", "Some polarisation reaches 1 per μm at 1.47 eV, and at 1.84 eV all of them do, a spread of 0.38 eV.", "Up to 8 eV, the mean ε₂, smoothed, has peaks of 10 at 1.6 eV, 0.47 at 4.1 eV and 5.8 at 5.5 eV.", "Light of 589 nm lies above the direct gap, so the index there is the real part of a complex one, which we haven't tested and which can change fast with the wavelength. The mean index rises by 0.1540 from 656 to 486 nm, for an Abbe number of 6.8, which doesn't count, since the crystal absorbs at or near those wavelengths.", "The mean indices, the absorption, its onsets and the efficiency are from n and k averaged over the three principal polarisations, whose permittivities are the eigenvalues of the complex tensor. The electronic permittivity is the mean of those eigenvalues in the static limit, and so needn't be the mean index squared. At 589 nm the three polarisations have indices of 1.32, 2.26 and 2.50, and coefficients 4πk/λ of 20, 1.2 and 8.5 per μm. The onsets that are given for single polarisations are for linear ones, which needn't be these. Where the polarisations differ much, a real film or powder can be far from their mean, depending on its grains' size and orientation.", "Sunlight (AM1.5G) offers 33.5 mA/cm² above the band gap of 1.38 eV, of which a film 500 nm thick on a mirror, with no reflection at its front, absorbs 29.6. With only the radiative loss of a perfect absorber with that gap, a film's efficiency would be 29.5%.", "The remaining notes are on the crystal's structure and ground state.", "One compound that might be among its lowest competing phases, BaTi₇O₁₄ (from the Materials Project, space group P-1, with 88 atoms in its primitive cell), went uncalculated, so the energy above the hull may be too low."]}, "run_times": {"this_property": ["HSE06 single point with band energies (42 atoms, 18 k-points, bands at 6 k-points, spin-polarised): 21 min on 32 vCPUs (AMD EPYC).", "r²SCAN+U single point with independent-particle optics, 2 runs (42 atoms, 80 k-points, spin-polarised): 3.2 min (1 k-point for the optics, 133 empty bands) and 2.3 h (199 empty bands) on 16 vCPUs.", "Together these used 49 vCPU-hours."]}}